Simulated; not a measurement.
{"formula": "Al2O3", "space_group": "C2/m", "property": "lattice thermal conductivity", "of": {"temperature_K": 300}, "method": {"name": "the phonons' Boltzmann equation with three-phonon, four-phonon and isotope scattering, and wave-like tunnelling between branches, on forces from r²SCAN", "program": "The DFT code, phono3py 4.13 and FourPhonon 1.3, with our own scripts for the force constants", "known_error": "In our test of r²SCAN near 300 K on 44 crystals that are bonded in three dimensions, it lay typically 13% above single crystals' measured values and 50% above polycrystals', and one in ten was off by a factor of 2."}, "notes": ["The conductivity is a mean over directions, for the perfect lattice as it is at 0 K, whether or not that survives to this temperature.", "The force constants were fitted to the forces in 70 randomly displaced supercells, with Born charges found by perturbation theory with r²SCAN.", "The strongest bonds set the cubic forces' share, which says little of a loosely held atom.", "The carriers' medians are weighted by the heat that each mode carries, and that of the free path needn't be the product of the other two. These medians follow whichever modes still carry the heat, so more scattering can raise them.", "Branches are counted from the lowest at each wavevector.", "The phonons' mesh has 126 wavevectors, and a listed mode's share of the heat is that of all its equivalent wavevectors together. The modes nearest Γ also stand for the longer waves that the mesh misses, so their shares, and those of the lowest frequencies, depend on the mesh.", "Tunnelling between branches is in the conductivity, and is left out of the shares of the heat and of the medians.", "An element's sites are numbered in the order in which the structure lists them.", "Wavevectors q are in the reciprocal axes of the conventional cell.", "The remaining notes are on the crystal's structure and ground state.", "A crystal with this formula and space group has been made, but this one began from another, predicted structure, and needn't have the same arrangement of atoms.", "The gap in r²SCAN is typically 20 to 30% too narrow, by our tests."], "values": {"conductivity_W_per_m_K": 29, "conductivity_by_axis_W_per_m_K": {"a": 30, "b": 35, "c": 22}, "isotopically_pure_conductivity_W_per_m_K": 29, "conductivity_in_100_nm_grains_W_per_m_K": 14, "conductivity_by_axis_within_one_100_nm_grain_W_per_m_K": {"a": 14, "b": 18, "c": 8.8}, "frequency_below_which_heat_is_carried_in_100_nm_grains_cm-1": {"50%": 150, "90%": 325}, "percent_of_heat_by_the_lowest_three_branches_in_100_nm_grains": 47, "lattice_thermal_diffusivity_mm2_per_s": 10, "isochoric_heat_capacity_MJ_per_m3_K": 2.86, "heat_carriers": {"median_free_path_nm": 110, "median_speed_km_per_s": 5.8, "median_lifetime_ps": 20, "percent_of_heat_capacity_that_carries_half_the_heat": 0.66}, "frequency_below_which_heat_is_carried_cm-1": {"50%": 117, "90%": 214}, "percent_of_heat_by_frequency_cm-1": {"0 to 50": 6, "50 to 100": 37, "100 to 150": 27, "150 to 200": 17, "200 to 250": 5, "250 to 300": 2, "300 to 350": 2, "over 350": 4}, "percent_of_heat_by_branch": {"1": 18, "2": 32, "3": 10, "4": 12, "5": 10, "6": 4, "7 to 120": 13}, "modes_that_carry_the_most_heat": [{"branch": 2, "at": "q = (0, 1/7, 0)", "equivalent_wavevectors": 2, "frequency_cm-1": 59, "speed_km_per_s": 7.0, "lifetime_ps": 91, "percent_of_heat": 4.4}, {"branch": 2, "at": "q = (0, 1/7, 1/3)", "equivalent_wavevectors": 4, "frequency_cm-1": 77, "speed_km_per_s": 6.4, "lifetime_ps": 54, "percent_of_heat": 4.0}, {"branch": 5, "at": "q = (0, 0, 1/3)", "equivalent_wavevectors": 2, "frequency_cm-1": 87, "speed_km_per_s": 9.2, "lifetime_ps": 42, "percent_of_heat": 3.6}, {"branch": 2, "at": "q = (1/3, 1/7, 0)", "equivalent_wavevectors": 4, "frequency_cm-1": 95, "speed_km_per_s": 6.5, "lifetime_ps": 36, "percent_of_heat": 3.4}, {"branch": 3, "at": "q = (0, 1/7, 0)", "equivalent_wavevectors": 2, "frequency_cm-1": 92, "speed_km_per_s": 11, "lifetime_ps": 27, "percent_of_heat": 3.0}, {"branch": 4, "at": "q = (1/3, 0, 0)", "equivalent_wavevectors": 2, "frequency_cm-1": 119, "speed_km_per_s": 9.7, "lifetime_ps": 22, "percent_of_heat": 3.0}, {"branch": 1, "at": "q = (0, 0, 1/3)", "equivalent_wavevectors": 2, "frequency_cm-1": 41, "speed_km_per_s": 5.2, "lifetime_ps": 99, "percent_of_heat": 2.8}, {"branch": 1, "at": "q = (0, 1/7, 1/3)", "equivalent_wavevectors": 4, "frequency_cm-1": 64, "speed_km_per_s": 6.4, "lifetime_ps": 33, "percent_of_heat": 2.5}], "heat_capacity_weighted_anharmonic_linewidth_percent_of_frequency": 0.67, "cubic_forces_at_classical_thermal_displacements_percent_of_harmonic": 12, "four_phonon_percent_of_heat_carrying_phonons_scattering": 2, "tunnelling_percent_of_conductivity": 3}, "measured": ["Measured on Al2O3 (alumina): thermal conductivity 36 W/(m K) (ceramic, 300 K).", "Measured on Al2O3 (corundum, R-3c): thermal conductivity 0.3 W/(cm K), or 30 W/(m K) (in the basal plane, 298 K).", "Measured on Al2O3 (α (sapphire), R-3c): thermal conductivity 35 W/(m K) (single crystal, along c).", "Measured on Al2O3 (phase not stated): thermal conductivity 0.29 W/(cm K) (ceramic, 99 wt% Al2O3).", "Measured on Al2O3 (phase not stated): thermal conductivity 36 W/(m K) (alumina).", "Measured on Al2O3 (corundum, R-3c): thermal conductivity 0.3 W/(cm K) (in the basal plane, 298 K).", "Measured on Al2O3 (phase not stated): thermal conductivity 0.35 W/(cm K) (along c, 298 K)."], "structure": {"cell": {"a": 9.663, "b": 5.623, "c": 13.546, "beta": 90.57}, "sites": [["Al", "4e", 0.25, 0.25, 0], ["Al", "4i", 0.0027, 0, 0.1224], ["Al", "4i", 0.1664, 0, 0.6609], ["Al", "4i", 0.3246, 0, 0.2072], ["Al", "4i", 0.3329, 0, 0.4528], ["Al", "4i", 0.348, 0, 0.8396], ["Al", "8j", 0.0791, 0.2445, 0.34], ["O", "4i", 0.0037, 0, 0.7418], ["O", "4i", 0.1638, 0, 0.4063], ["O", "4i", 0.177, 0, 0.9165], ["O", "4i", 0.3211, 0, 0.0791], ["O", "4i", 0.3361, 0, 0.5874], ["O", "4i", 0.4945, 0, 0.7475], ["O", "8j", 0.0846, 0.2477, 0.5938], ["O", "8j", 0.0953, 0.2509, 0.0862], ["O", "8j", 0.2394, 0.2711, 0.2544]], "relaxed_in": "r²SCAN", "starting_structure": "a calculated one from the Alexandria database"}, "ground_state": {"method": "r²SCAN", "program": "dft", "energy_above_hull_meV_per_atom": 53, "magnetic_order": "none"}, "notes_on_the_results": {"notes": ["The conductivity would be 2% higher without four-phonon scattering, and unchanged in the relaxation-time approximation.", "Our own correction for the longest sound waves, which phono3py's mesh samples poorly, gives 19% of the conductivity.", "The grains' walls are taken to scatter every phonon. The conductivity in grains includes 0.96 W/(m K) of tunnelling, which was calculated again with the walls' scattering added to the modes' widths. The values by axis within one grain include tunnelling.", "Tunnelling isn't calculated again for the mean values without four-phonon scattering and with one isotope of each element, but is held at 0.95 W/(m K).", "By the fitted force constants, the lowest optical mode at Γ is 102 cm⁻¹, moving the atoms mostly along a, with 55% of its kinetic energy on Al (18% on Al7 and 10% on Al3) and 45% on O (12% on O9 and 11% on O7); and the lowest mode of the waves that double the cell, at q = (0, 0, 1/2), is 58 cm⁻¹, moving the atoms mostly along a, with 53% of its kinetic energy on Al (11% on Al1) and 47% on O (12% on O8). A mode can be low because its atoms are heavy, so these shares needn't show which atom is held most loosely.", "A separate calculation of its harmonic spectrum, by frozen waves, found no imaginary mode at its own wavevectors.", "The remaining notes are on the crystal's structure and ground state.", "The crystal lies 53 meV per atom above another structure of this formula, a measured one (COD 2300448) in space group R-3c."]}, "run_times": {"this_property": ["Drawing of randomly displaced supercells: 7 s on 4 vCPUs (AMD EPYC).", "r²SCAN single point, 74 runs: from 7 s (120 atoms, 4 k-points) to 39 s (200 atoms, 2×2×2 k-mesh) on 16 vCPUs (AMD EPYC), summing to 19 min.", "r²SCAN DFPT permittivity and Born charges with their ground state (40 atoms, 32 k-points, further k-points of its own for the field's response): 25 s on 16 vCPUs (AMD EPYC).", "phono3py and FourPhonon, phonon Boltzmann transport with three-phonon scattering and randomly sampled four-phonon processes, after a fit of force constants to given forces (40 atoms, 126 three-phonon q-points): 21 min on 16 vCPUs (AMD EPYC).", "Together these used 11 vCPU-hours."]}}